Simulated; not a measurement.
{"series": "HfCpCl* (Cp is cyclopentadienyl, C5H5), on the clean faces of conductors", "what_changes": "the face", "about": "These values are gathered from the members' own records, and the series may have further members that aren't given here. A pair of members is compared in the methods that have both. The methods disagree on it if two put it in opposite orders, each by more than any stated margin, and it's otherwise too close to tell if one is within that margin. Signs are counted likewise. A percentage is null where the mean size is within the margin. Agreement between methods doesn't show that they're right.", "quantities": [{"quantity": "the energy of Hf(solid) + 5 CH4(g) + HCl(g) → HfCpCl* + 8 H2(g), in eV", "methods_and_checks": ["Plane-wave PAW DFT. rev-vdW-DF2 made the structures and vibrations, from starts that learned potentials proposed, and r²SCAN+rVV10, optB88-vdW and RPBE are single points on those structures. optB88-vdW is close kin to rev-vdW-DF2, so their agreement shows little, and RPBE has no dispersion, so it binds large fragments too weakly. A star marks what is adsorbed. Each fragment is alone in its cell on a clean face, where a film that grows is crowded and rough. Energies are electronic, with no zero-point energy unless they say so. Against 9 binding energies of H, O and small molecules on Ru, Rh and Ir, derived from measurements, the mean absolute error was 0.33 eV (29% of the mean size) in rev-vdW-DF2, 0.49 (43%) in r²SCAN+rVV10, 0.33 (29%) in optB88-vdW and 0.29 (25%) in RPBE. In rev-vdW-DF2, all of them were too strong. RPBE's error is mostly that of NH₃ and two alkanes, which it binds too weakly or not at all. In rev-vdW-DF2, 7 differences between them of over 0.2 eV (0.61 on average) were 25% off, and 100% had the right sign. So rev-vdW-DF2 missed our pass mark (0.2 eV and 25%, with differences under 50% off and 85% right in sign). Trends between faces are barely tested. No measured case had a halogen, a precursor or a large ligand, or was on Mo or a compound. In all 26 whole reactions that were checked against tabulated enthalpies (of metal halides, carbonyls and RuO₄), all four methods put the way from the gaseous precursor to the film too far uphill, by a mean 1.6 to 1.9 eV a molecule (47% to 57% of the mean size). Their spread doesn't show this error, and how it's shared among the steps is unknown."], "members": [{"member": "HfN(100)", "rev-vdW-DF2": 1.95, "r²SCAN+rVV10": 2.18, "optB88-vdW": 1.71, "RPBE": 3.84}, {"member": "HfSi(210)", "rev-vdW-DF2": 1.68, "r²SCAN+rVV10": 2.11, "optB88-vdW": 1.61, "RPBE": 3.46}], "agreement": {"margin": 0.05, "all methods but RPBE": {"on_each_member's_sign": {"agree": 2, "disagree": 0}, "on_each_pair's_order": {"agree": 1, "disagree": 0}}, "all methods": {"on_each_member's_sign": {"agree": 2, "disagree": 0}, "on_each_pair's_order": {"agree": 1, "disagree": 0}}, "r²SCAN+rVV10 against rev-vdW-DF2": {"on_each_member's_sign": {"agree": 2, "disagree": 0}, "on_each_pair's_order": {"agree": 1, "disagree": 0}, "mean_difference": 0.33, "mean_absolute_difference_as_percent_of_the_mean_size": 18.2, "mean_absolute_difference_in_changes_between_members_as_percent_of_their_mean_size": 74.1}, "optB88-vdW against rev-vdW-DF2": {"on_each_member's_sign": {"agree": 2, "disagree": 0}, "on_each_pair's_order": {"agree": 1, "disagree": 0}, "mean_difference": -0.155, "mean_absolute_difference_as_percent_of_the_mean_size": 8.5, "mean_absolute_difference_in_changes_between_members_as_percent_of_their_mean_size": 63.0}, "RPBE against rev-vdW-DF2": {"on_each_member's_sign": {"agree": 2, "disagree": 0}, "on_each_pair's_order": {"agree": 1, "disagree": 0}, "mean_difference": 1.83, "mean_absolute_difference_as_percent_of_the_mean_size": 101.1, "mean_absolute_difference_in_changes_between_members_as_percent_of_their_mean_size": 40.7}}}]}